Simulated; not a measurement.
{"formula": "CuMo2C7O7N4H6", "space_group": "P-1", "property": "a calculation that gave no result", "of": {"calculation": "the peeling of one layer"}, "method": {"name": "the peeling of one layer, for the crystal as relaxed in r²SCAN+rVV10", "program": "The DFT code for the ground state"}, "notes": ["The remaining notes are on the crystal's structure and ground state.", "r²SCAN binds monovalent Cu in oxides too weakly against divalent Cu and the metal, by about 0.1 eV for each Cu atom in our test against measurement. So it makes Cu₂O unstable against CuO and Cu, though the real one is stable.", "Without a U, the gap in r²SCAN+rVV10 of a compound with moments on an open d shell can be several times too narrow.", "r²SCAN+rVV10 can choose the wrong magnetic order, or give one to a crystal that really has none."], "caution": "Some of these results are doubtful; see the notes after them.", "structure": {"cell": {"a": 5.088, "b": 9.415, "c": 12.194, "alpha": 110.54, "beta": 94.09, "gamma": 90.74}, "sites": [["Cu", "2i", 0.2483, 0.0719, 0.1193], ["Mo", "2i", 0.1728, 0.0662, 0.7229], ["Mo", "2i", 0.3713, 0.1177, 0.4395], ["C", "2i", 0.0361, 0.6557, 0.7192], ["C", "2i", 0.0667, 0.5007, 0.6646], ["C", "2i", 0.1963, 0.7355, 0.0229], ["C", "2i", 0.2744, 0.5477, 0.2335], ["C", "2i", 0.306, 0.3926, 0.182], ["C", "2i", 0.3114, 0.6096, 0.9486], ["C", "2i", 0.4958, 0.3281, 0.0991], ["O", "2i", 0.0436, 0.1605, 0.4126], ["O", "2i", 0.0543, -0.0029, 0.8297], ["O", "2i", 0.1227, 0.8777, 0.3373], ["O", "2i", 0.3148, 0.2409, 0.8062], ["O", "2i", 0.3398, 0.0447, 0.5685], ["O", "2i", 0.4883, 0.9265, 0.7078], ["O", "2i", 0.485, 0.7069, 0.4841], ["N", "2i", 0.0913, 0.5949, 0.3092], ["N", "2i", 0.1516, 0.2926, 0.2077], ["N", "2i", 0.3136, 0.8637, 0.0194], ["N", "2i", 0.4991, 0.175, 0.055], ["H", "2i", 0.0354, 0.7421, 0.077], ["H", "2i", 0.0832, 0.716, 0.3442], ["H", "2i", 0.1642, 0.738, 0.7037], ["H", "2i", 0.2137, 0.4527, 0.603], ["H", "2i", 0.2662, 0.4907, 0.9303], ["H", "2i", 0.3942, 0.6338, 0.2174]], "relaxed_in": "r²SCAN+rVV10", "starting_structure": "a measured one from the Crystallography Open Database"}, "ground_state": {"method": "r²SCAN+rVV10", "program": "dft", "energy_above_hull_meV_per_atom": 199, "magnetic_order": "antiferromagnetic"}, "notes_on_the_results": {"notes": ["Those differ slightly, which adds to the error of any difference between the runs, and can by itself fail a check.", "One of the crystal's layers was to be taken out into vacuum, but the free layer's band gap or moments differ so much from the crystal's that its magnetic electrons may have settled in another state, so the two energies aren't compared.", "The remaining notes are on the crystal's structure and ground state.", "Its volume ends 7% smaller than in the measured structure from which it began. The calculation leaves out thermal and zero-point expansion."]}, "run_times": {"this_calculation": ["r²SCAN+rVV10 single point, 2 runs (54 atoms, spin-polarised): 42 s (30 k-points) and 80 s (10 k-points, cell with vacuum) on 16 vCPUs (AMD EPYC).", "r²SCAN+rVV10 single point (54 atoms, 10 k-points, spin-polarised, cell with vacuum): 11 min on 16 vCPUs (AMD EPYC).", "Together these used 3.6 vCPU-hours."]}}